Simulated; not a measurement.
{"formula": "Y3Zn2In9", "space_group": "Immm", "property": "relaxed structure and formation energy", "method": {"name": "r²SCAN", "program": "dft", "known_error": "On alloys and other crystals with few anions or none in our tests, it missed measured formation enthalpies by 0.05 eV per atom and volumes by 1.5% on average. Its competing phases and elements may have used any of our builds. Put on one zero, their energies agreed within 0.13 meV per atom in nine of ten, but about one magnetic run in fifty ended in another state."}, "notes": ["The hull is built from a list of measured and predicted phases of these elements, in the same method. Most of those were relaxed by a learned potential and then loosely by DFT, which in a few left the potential's cell as it was.", "In our tests the cohesive energies of 22 transition metals missed by 0.4 eV per atom on average, and a compound carries its elements' errors in proportion.", "The states at the Fermi level are averaged over about 0.1 eV.", "A label such as Y1 counts that element's sites, in the structure's order.", "The formation energy is relative to hcp Y (ferromagnetic in r²SCAN, unlike the real metal; the moments lower that metal by about 40 meV per Y atom), hcp Zn and tetragonal In.", "Our list of phases has no other structure of this formula, so none was compared."], "structure": {"cell": {"a": 4.503, "b": 11.443, "c": 13.003}, "sites": [["Y", "2a", 0, 0, 0], ["Y", "4i", 0, 0, 0.3153], ["Zn", "4h", 0, 0.1803, 0.5], ["In", "2d", 0.5, 0, 0.5], ["In", "8l", 0, 0.2858, 0.1401], ["In", "8l", 0, 0.3748, 0.354]], "relaxed_in": "r²SCAN", "before_relaxation": {"source": "a guess, made by putting other elements into a known structure and scaling its cell", "space_group": "Immm", "cell": {"a": 4.588, "b": 10.812, "c": 13.246}, "sites": [["Y", "2a", 0, 0, 0], ["Y", "4i", 0, 0, 0.3144], ["Zn", "4h", 0, 0.2055, 0.5], ["In", "2d", 0.5, 0, 0.5], ["In", "8l", 0, 0.2777, 0.138], ["In", "8l", 0, 0.3724, 0.3419]]}}, "values": {"formation_energy_eV_per_atom": -0.336, "energy_above_hull_meV_per_atom": 126, "cohesive_energy_eV_per_atom": 2.97, "band_gap_eV": 0.0, "states_at_fermi_level_per_eV_per_atom": 0.29, "unenhanced_sommerfeld_coefficient_mJ_per_K2_per_mol_of_atoms": 0.68, "density_g_per_cm3": 7.09, "volume_Å3_per_atom": 23.93, "magnetic_order": "none", "dimensions_of_bonding": 3, "is_polar": false, "nearest_neighbours_Å": {"In–In": 2.87, "Zn–In": 2.92, "Y–Zn": 3.17, "Y–In": 3.27}, "neighbours": {"Y1": "12 In (8 at 3.27 and 4 at 3.74 Å)", "Y2": "2 Zn at 3.17 Å and 12 In (10 at 3.29 to 3.46 and 2 at 3.99 Å)", "Zn": "8 In (6 at 2.92 and 2 at 3.05 Å) and 2 Y at 3.17 Å", "In1": "4 Zn at 3.05 Å, 4 In at 3.05 Å and 4 Y at 3.29 Å [cuboctahedron]", "In2": "4 In (2 at 2.91, 1 at 2.96 and 1 at 3.05 Å), 2 Zn at 2.92 Å and 4 Y (2 at 3.38, 1 at 3.74 and 1 at 3.99 Å) [3 more In at 3.64 to 3.73 Å]", "In3": "4 In (1 at 2.87, 2 at 2.91 and 1 at 2.96 Å), 1 Zn at 2.92 Å and 4 Y (2 at 3.27 and 2 at 3.46 Å)"}, "lowest_mixture_of_other_formulas": [{"formula": "YIn3", "space_group": "Pm-3m", "share_of_atoms": 0.79, "formation_energy_eV_per_atom": -0.528, "structure_is_from": "the Materials Project"}, {"formula": "Y2Zn17", "space_group": "R-3m", "share_of_atoms": 0.16, "formation_energy_eV_per_atom": -0.283, "structure_is_from": "the Materials Project"}, {"formula": "In", "share_of_atoms": 0.05}], "energy_above_that_mixture_meV_per_atom": 126}, "notes_on_the_results": {"notes": ["DFT reaches this structure both by itself and after a learned potential has taken the relaxation's first steps. No distortion of lower symmetry was looked for, except any that an order of spins or orbitals brings, so the crystal may be unstable against one.", "No lower state came from starting with parallel or opposed spins.", "Its electrons could fill whole bands, but these overlap the next by at least 0.91 eV."]}, "run_times": {"relaxation_and_ground_state": ["The learned potential PET-MAD, first guess at the structure, which DFT may not use (14 atoms): 11 s on 4 vCPUs (AMD EPYC).", "r²SCAN single point, 8 runs (14 atoms): from 13 s (96 k-points, light settings) to 35 s (96 k-points, spin-polarised, light settings) on 4 vCPUs (AMD EPYC), summing to 3.2 min.", "r²SCAN single point, 5 runs: from 11 s (14 atoms, 288 k-points) to 18 s (28 atoms, 48 k-points, spin-polarised, light settings) on 16 vCPUs (AMD EPYC), summing to 71 s.", "r²SCAN relaxation, 2 runs (14 atoms): 10 s (48 k-points, 6 steps) and 13 s (135 k-points, 5 steps) on 16 vCPUs (AMD EPYC).", "r²SCAN single point with band energies (14 atoms, 135 k-points, bands at 114 k-points): 19 s on 16 vCPUs (AMD EPYC).", "Together these used 44 vCPU-minutes."]}}